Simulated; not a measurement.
{"series": "Loss of X from B(OtBu)X2 as a radical, in the gas", "what_changes": "the ligand X", "about": "These values are gathered from the members' own records, and the series may have further members that aren't given here. A pair of members is compared in the methods that have both. The methods disagree on it if two put it in opposite orders, each by more than any stated margin, and it's otherwise too close to tell if one is within that margin. Signs are counted likewise. A percentage is null where the mean size is within the margin. Agreement between methods doesn't show that they're right.", "quantities": [{"quantity": "the reaction's enthalpy at 298 K, in kJ/mol", "methods_and_checks": ["Single points, in Gaussian bases, on PBE0-D3(BJ) structures, with shared vibrational and spin–orbit terms. CCSD(T) is in a triple-zeta basis, with MP2's correction to quadruple zeta. A member may never have been made. The check that follows covers only the members that are marked as within it. On 36 measured main-group bond enthalpies (nearly all to H, halogens or alkyls, and none of them to Ga or In), ωB97M-V is off by a mean of 10 kJ/mol (3.1%), and passes the marks that were set beforehand."], "members": [{"member": "BH2(OtBu) (X = H)", "ωB97M-V": 435.7, "PBE0-D3(BJ)": 412.4, "r²SCAN-D4": 409.3, "ωB97M(2)": 432.4, "CCSD(T)": 431.4}, {"member": "BMe2(OtBu) (X = Me)", "ωB97M-V": 424.5, "PBE0-D3(BJ)": 403.6, "r²SCAN-D4": 382.4, "ωB97M(2)": 420.7, "CCSD(T)": 413.1}, {"member": "BCl2(OtBu) (X = Cl)", "ωB97M-V": 502.7, "PBE0-D3(BJ)": 485.7, "r²SCAN-D4": 479.3, "ωB97M(2)": 495.1, "CCSD(T)": 487.6}], "agreement": {"margin": 4.0, "all methods": {"on_each_member's_sign": {"agree": 3, "disagree": 0}, "on_each_pair's_order": {"agree": 3, "disagree": 0}}, "PBE0-D3(BJ) against ωB97M-V": {"on_each_member's_sign": {"agree": 3, "disagree": 0}, "on_each_pair's_order": {"agree": 3, "disagree": 0}, "mean_difference": -20.4, "mean_absolute_difference_as_percent_of_the_mean_size": 4.5, "mean_absolute_difference_in_changes_between_members_as_percent_of_their_mean_size": 8.1}, "r²SCAN-D4 against ωB97M-V": {"on_each_member's_sign": {"agree": 3, "disagree": 0}, "on_each_pair's_order": {"agree": 3, "disagree": 0}, "mean_difference": -30.6, "mean_absolute_difference_as_percent_of_the_mean_size": 6.7, "mean_absolute_difference_in_changes_between_members_as_percent_of_their_mean_size": 23.9}, "ωB97M(2) against ωB97M-V": {"on_each_member's_sign": {"agree": 3, "disagree": 0}, "on_each_pair's_order": {"agree": 3, "disagree": 0}, "mean_difference": -4.9, "mean_absolute_difference_as_percent_of_the_mean_size": 1.1, "mean_absolute_difference_in_changes_between_members_as_percent_of_their_mean_size": 5.5}, "CCSD(T) against ωB97M-V": {"on_each_member's_sign": {"agree": 3, "disagree": 0}, "on_each_pair's_order": {"agree": 3, "disagree": 0}, "mean_difference": -10.3, "mean_absolute_difference_as_percent_of_the_mean_size": 2.3, "mean_absolute_difference_in_changes_between_members_as_percent_of_their_mean_size": 13.8}}}, {"quantity": "the length of the bond that breaks, in Å", "methods_and_checks": ["Relaxed in PBE0-D3(BJ), in the DFT code. On 33 measured gas-phase bond lengths, PBE0-D3(BJ) is off by a mean of 0.009 Å (0.5%), and passes the marks that were set beforehand."], "members": [{"member": "BH2(OtBu) (X = H)", "PBE0-D3(BJ)": 1.201}, {"member": "BMe2(OtBu) (X = Me)", "PBE0-D3(BJ)": 1.58}, {"member": "BCl2(OtBu) (X = Cl)", "PBE0-D3(BJ)": 1.768}]}]}